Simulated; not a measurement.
{"formula": "Mo2Ni", "space_group": "I4/mmm", "property": "Bader charges", "method": {"name": "r²SCAN, with Bader's analysis of the density", "program": "our DFT code", "known_error": "In our tests on over 100 crystals, our DFT code's and VASP's mean charges of an element differed by 0.01 e in the median, and by about 0.3 e at most, in perchlorates, where our DFT code's match a calculation with all the electrons."}, "notes": ["A Bader charge is not an oxidation state: in a salt it's usually smaller, and in an alloy it also counts how the atoms share the space.", "Our own script averages the atoms' charges, and gives any maximum of the density on a bond between two like atoms of a non-metal or metalloid to those atoms.", "Electrons between the atoms, as in an electride, count as an atom's unless the density has a maximum there."], "values": {"mean_charges_e": {"Mo": 0.24, "Ni": -0.47}, "mean_basin_volumes_Å3": {"Mo": 14.8, "Ni": 12.1}}, "structure": {"cell": {"a": 2.615, "c": 12.16}, "sites": [["Mo", "4e", 0, 0, 0.3451], ["Ni", "2a", 0, 0, 0]], "relaxed_in": "r²SCAN", "starting_structure": "a calculated one from the Alexandria database"}, "ground_state": {"method": "r²SCAN", "program": "our DFT code", "energy_above_hull_meV_per_atom": 105, "magnetic_order": "none"}, "run_times": {"this_property": ["Our DFT code, r²SCAN single point with Bader charges (3 atoms, 5,400 k-points): 10 s on 4 vCPUs (AMD EPYC)."]}}